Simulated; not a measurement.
{"formula": "MgCdCr4Se8", "space_group": "F-43m", "property": "band gap", "method": {"name": "HSE06, without phonons or spin–orbit coupling", "program": "dft", "known_error": "In our tests on 44 magnetic insulators of 3d metals, HSE06 missed the measured gap, mostly an edge of absorption, by 0.7 eV on average, and was usually too wide."}, "notes": ["The least direct gap is taken within one spin.", "HSE06's band edges were sought on its k-mesh, at points where the ground state's bands lie at or near their edges, and where its own levels pointed to a narrower gap. So a place that symmetry doesn't fix is usually taken from those bands, and is only rough.", "HSE06 can open a false gap in a magnetic chalcogenide, pnictide or intermetallic compound of V, Cr, Fe, Co or Ni that is really a metal, or make a real gap far too wide: in one of our tests three times the measured one.", "Coordinates of k are in the reciprocal axes of the conventional cell.", "The remaining notes are on the crystal's structure and ground state.", "r²SCAN can choose the wrong magnetic order, or give one to a crystal that really has none."], "structure": {"cell": {"a": 10.765}, "sites": [["Mg", "4a", 0, 0, 0], ["Cd", "4c", 0.25, 0.25, 0.25], ["Cr", "16e", 0.6255, 0.6255, 0.6255], ["Se", "16e", 0.3897, 0.3897, 0.3897], ["Se", "16e", 0.8627, 0.8627, 0.8627]], "relaxed_in": "r²SCAN", "starting_structure": "a calculated one, made by putting other elements into a structure from the Materials Project or the Crystallography Open Database and relaxing it with the learned potential PET-OMat"}, "values": {"band_gap_eV": 1.34, "gap_type": "indirect", "valence_top_at": "Γ", "conduction_bottom_at": "X", "least_direct_gap_eV": 1.93, "least_direct_gap_at": "near k = (0.67, 0, 0)"}, "ground_state": {"method": "r²SCAN", "program": "dft", "energy_above_hull_meV_per_atom": 0, "band_gap_eV": 0.97, "magnetic_order": "ferromagnetic"}, "notes_on_the_results": {"notes": ["Both edges belong to the majority spin."]}, "run_times": {"this_property": ["HSE06 single point with band energies, 2 runs (14 atoms, 3×3×3 k-mesh, bands at 4 k-points, spin-polarised): 35 s to 1.7 min each on 16 vCPUs.", "PBEsol+U single point, 6 runs (14 atoms, 2×2×2 k-mesh, spin-polarised): 11 to 20 s each on 4 vCPUs (Intel Xeon), summing to 99 s.", "PBEsol+U search for the lowest filling of the orbitals (14 atoms, 2×2×2 k-mesh, spin-polarised, light settings): 14 s on 4 vCPUs (Intel Xeon).", "Together these used 44 vCPU-minutes."]}}